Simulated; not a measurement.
{"formula": "ErAl3(BO3)4", "space_group": "R32", "property": "lattice thermal conductivity", "of": {"temperature_K": 600}, "method": {"name": "the phonons' Boltzmann equation with three-phonon, four-phonon and isotope scattering, and wave-like tunnelling between branches, on forces from r²SCAN", "program": "Our DFT code, phono3py 4.13 and FourPhonon 1.3, with our own scripts for the force constants", "known_error": "In our test of r²SCAN near 300 K on 44 crystals that are bonded in three dimensions, it lay typically 13% above single crystals' measured values and 50% above polycrystals', and one in ten was off by a factor of 2."}, "notes": ["The conductivity is a mean over directions, for the perfect lattice as it is at 0 K, whether or not that survives to this temperature.", "The force constants were fitted to the forces in 70 randomly displaced supercells, with Born charges found by perturbation theory in our DFT code with r²SCAN.", "The strongest bonds set the cubic forces' share, which says little of a loosely held atom.", "The carriers' medians are weighted by the heat that each mode carries, and that of the free path needn't be the product of the other two. These medians follow whichever modes still carry the heat, so more scattering can raise them.", "Branches are counted from the lowest at each wavevector.", "The phonons' mesh has 375 wavevectors, and a listed mode's share of the heat is that of all its equivalent wavevectors together. The modes nearest Γ also stand for the longer waves that the mesh misses, so their shares, and those of the lowest frequencies, depend on the mesh.", "Tunnelling between branches is in the conductivity, and is left out of the shares of the heat and of the medians.", "The 4f levels of Er, which scatter phonons and hold heat in a real crystal, are left out.", "An element's sites are numbered in the order in which the structure lists them.", "Wavevectors q are in the reciprocal axes of the conventional cell.", "Our tests of these vibrations against measurement had no crystal with a partly filled 4f shell in the core.", "The remaining notes are on the crystal's structure and ground state.", "Er is calculated as trivalent, with its 4f electrons held in the core, so their moment and levels are left out. Its PAW file is pslibrary's, regenerated with an added f projector that was set by agreement with VASP.", "The gap in r²SCAN is usually too narrow, but the 4f levels that are left out, above all Pr's and Tb's, can really lie inside a wide gap, and make the real one narrower still."], "structure": {"cell": {"a": 9.269, "c": 7.2}, "sites": [["Er", "3a", 0, 0, 0], ["Al", "9d", 0.5556, 0, 0], ["B", "3b", 0, 0, 0.5], ["B", "9e", 0.4435, 0, 0.5], ["O", "9e", 0.5918, 0, 0.5], ["O", "9e", 0.8512, 0, 0.5], ["O", "18f", 0.0328, 0.2159, 0.1867]], "relaxed_in": "r²SCAN", "starting_structure": "a measured one from the Crystallography Open Database"}, "values": {"conductivity_W_per_m_K": 5.2, "conductivity_by_axis_W_per_m_K": {"a": 5.2, "b": 5.2, "c": 5.1}, "isotopically_pure_conductivity_W_per_m_K": 5.2, "conductivity_in_100_nm_grains_W_per_m_K": 4.6, "conductivity_by_axis_within_one_100_nm_grain_W_per_m_K": {"a": 4.7, "b": 4.7, "c": 4.4}, "frequency_below_which_heat_is_carried_in_100_nm_grains_cm-1": {"50%": 141, "90%": 401}, "percent_of_heat_by_the_lowest_three_branches_in_100_nm_grains": 40, "lattice_thermal_diffusivity_mm2_per_s": 1.3, "isochoric_heat_capacity_MJ_per_m3_K": 3.84, "heat_carriers": {"median_free_path_nm": 7.6, "median_speed_km_per_s": 3.1, "median_lifetime_ps": 2.2, "percent_of_heat_capacity_that_carries_half_the_heat": 2.8}, "frequency_below_which_heat_is_carried_cm-1": {"50%": 125, "90%": 361}, "percent_of_heat_by_frequency_cm-1": {"0 to 100": 43, "100 to 200": 29, "200 to 300": 13, "300 to 400": 6, "400 to 500": 4, "500 to 600": 2, "over 600": 3}, "percent_of_heat_by_branch": {"1": 17, "2": 17, "3": 12, "4": 11, "5": 10, "6": 8, "7 to 60": 25}, "modes_that_carry_the_most_heat": [{"branch": 2, "at": "q = (1/5, 0, 0)", "equivalent_wavevectors": 6, "frequency_cm-1": 42, "speed_km_per_s": 4.7, "lifetime_ps": 14, "percent_of_heat": 4.6}, {"branch": 1, "at": "q = (1/5, 0, 0)", "equivalent_wavevectors": 6, "frequency_cm-1": 33, "speed_km_per_s": 3.9, "lifetime_ps": 15, "percent_of_heat": 3.5}, {"branch": 3, "at": "q = (0, 0, 1/5)", "equivalent_wavevectors": 2, "frequency_cm-1": 67, "speed_km_per_s": 5.6, "lifetime_ps": 14, "percent_of_heat": 2.9}, {"branch": 3, "at": "q = (1/5, 0, 0)", "equivalent_wavevectors": 6, "frequency_cm-1": 69, "speed_km_per_s": 5.5, "lifetime_ps": 5.8, "percent_of_heat": 2.6}, {"branch": 2, "at": "q = (1/5, 0, 1/5)", "equivalent_wavevectors": 6, "frequency_cm-1": 56, "speed_km_per_s": 3.3, "lifetime_ps": 12, "percent_of_heat": 1.8}, {"branch": 3, "at": "q = (0, 1/5, 1/5)", "equivalent_wavevectors": 6, "frequency_cm-1": 84, "speed_km_per_s": 4.7, "lifetime_ps": 5.2, "percent_of_heat": 1.6}, {"branch": 2, "at": "q = (0, 0, 1/5)", "equivalent_wavevectors": 2, "frequency_cm-1": 38, "speed_km_per_s": 4.0, "lifetime_ps": 16, "percent_of_heat": 1.6}, {"branch": 1, "at": "q = (1/5, 0, 1/5)", "equivalent_wavevectors": 6, "frequency_cm-1": 43, "speed_km_per_s": 2.9, "lifetime_ps": 11, "percent_of_heat": 1.4}], "heat_capacity_weighted_anharmonic_linewidth_percent_of_frequency": 2.4, "cubic_forces_at_classical_thermal_displacements_percent_of_harmonic": 16, "four_phonon_percent_of_heat_carrying_phonons_scattering": 10, "tunnelling_percent_of_conductivity": 21}, "ground_state": {"method": "r²SCAN", "program": "our DFT code", "energy_above_hull_meV_per_atom": 0, "magnetic_order_without_4f_moments": "none"}, "notes_on_the_results": {"notes": ["The conductivity would be 9% higher without four-phonon scattering, and unchanged in the relaxation-time approximation.", "Our own correction for the longest sound waves, which phono3py's mesh samples poorly, gives 8% of the conductivity.", "The grains' walls are taken to scatter every phonon. The conductivity in grains includes 1.1 W/(m K) of tunnelling, which was calculated again with the walls' scattering added to the modes' widths. The values by axis within one grain include tunnelling.", "Tunnelling isn't calculated again for the mean values without four-phonon scattering and with one isotope of each element, but is held at 1.1 W/(m K).", "By the fitted force constants, the lowest optical mode at Γ is 76 cm⁻¹, with 45% of its kinetic energy on Er and 43% on O (23% on O1 and 14% on O3); and the lowest mode of the waves that double the cell, at q = (1/2, 0, 1/2), is 66 cm⁻¹, with 78% of its kinetic energy on Er and 16% on O (11% on O3). A mode can be low because its atoms are heavy, so these shares needn't show which atom is held most loosely.", "A separate calculation of its harmonic spectrum, by frozen waves, found no imaginary mode at its own wavevectors."]}, "run_times": {"this_property": ["Drawing of randomly displaced supercells: 3 s on 4 vCPUs (AMD EPYC).", "Our DFT code, r²SCAN single point, 12 runs: from 13 s (60 atoms, 6 k-points) to 21 s (60 atoms, 2×2×2 k-mesh) on 4 vCPUs (AMD EPYC), summing to 3.4 min.", "Our DFT code, r²SCAN single point, 62 runs: from 5 s (80 atoms, 2×2×2 k-mesh) to 25 s (100 atoms, 12 k-points) on 16 vCPUs (AMD EPYC), summing to 11 min.", "Our DFT code, r²SCAN DFPT permittivity and Born charges with their ground state (20 atoms, 4×4×4 k-mesh): 60 s on 16 vCPUs (AMD EPYC).", "phono3py and FourPhonon, phonon Boltzmann transport with three-phonon scattering and randomly sampled four-phonon processes, after a fit of force constants to given forces (20 atoms, 375 three-phonon q-points): 6.0 min on 16 vCPUs (AMD EPYC).", "Together these used 5.0 vCPU-hours."]}}